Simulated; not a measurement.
{"material": "amorphous SiO₂/largely crystalline HfO₂ with an oxide layer of 75% Ba and 25% Cs", "family": "dipole layers between amorphous silica and largely crystalline hafnia", "design": {"dopant": "Ba", "codopant": "Cs", "share": 25}, "added_cations_1e14_per_cm2": {"Ba": 5.44, "Cs": 1.81}, "method": "Learned potentials made this structure. NEP89 quenched the two films, and PET-MAD relaxed them, and then, with every mass set to 25 u, melted the middle of the stack at 5000 K, held it at 3200 K for 4.5 ps, cooled it to 1400 K in 9 ps and then to 100 K, and relaxed it. r²SCAN at 500 eV (PAW, Γ point, dipole correction) then relaxed it for up to 12 steps, towards 0.12 eV/Å. Atoms tagged 0 stayed where the potentials put them, and those tagged 2 moved as one body. The undoped stacks' and crystalline oxides' values were calculated beforehand in the DFT code, with the same PAW files. A threshold shift is the vacuum step of a blank, which is the same stack with a layer of HfO₂, less this stack's.", "check_against_measurements": "This method missed its check: for six elements, differences between mean shifts were 0.32 V off, where 0.25 was allowed and predicting no change gives 0.44. That supports a large change's direction, and not its size. The other quantities are unchecked. No measured shift was compared for Ba. No measured shift was compared for Cs.", "limits": "There is no silicon channel, gate metal or fixed charge, and the layer was put at the interface by hand. The potentials have no explicit long-range electrostatics. PET-MAD's energies favour large dipoles more than r²SCAN's do, so it probably exaggerates differences between layers. The slab's free faces can set its gap. The melt's height is fixed by an assumed volume for each oxide, which the added thickness mostly repeats.", "note": "This is one small glass. Its step scatters from glass to glass by 0.6 to 1.2 V, depending on the layer, so only the mean of many is a prediction. A state's shares are as the DFT code divides it among the atoms, and another division would give other shares.", "zero_of_the_shifts": "The blank only adds HfO₂ to HfO₂, which should shift nothing, yet its vacuum step lies 0.26 ± 0.05 V from that of the stack with no layer, for an unknown cause. So the zero of these shifts is unsure by about that much, and those from the blank were mostly more negative than the measured ones.", "threshold_shift_of_all_cells_V": {"mean": -1.542, "standard_error": 0.089, "cells": 127, "mean_from_the_stack_with_no_layer": -1.273}, "r2SCAN": {"vacuum_step_hafnia_less_silica_eV": -0.203, "slab_gap_eV": 3.911, "highest_filled_state_shares": {"O": 0.94, "Si": 0.0, "Hf": 0.06, "Ba": 0.0, "Cs": 0.0}, "lowest_empty_state_shares": {"O": 0.69, "Si": 0.25, "Hf": 0.0, "Ba": 0.05, "Cs": 0.01}, "threshold_shift_V": -0.804, "largest_force_left_eV_per_angstrom": 0.139, "dopants": {"Ba": {"effective_coordination_number": 5.94, "oxygen_bond_angstrom": 2.731, "share_of_its_oxygens_on_Si": 0.75, "share_of_its_oxygens_on_Hf": 0.33}, "Cs": {"effective_coordination_number": 7.08, "oxygen_bond_angstrom": 3.211, "share_of_its_oxygens_on_Si": 0.6, "share_of_its_oxygens_on_Hf": 0.6}}, "Si_O_Si_bridges": 41, "oxygens_on_one_Si": 14, "O_O_bonds": 0}, "structure_from_the_learned_potentials": {"cell_angstrom": [10.5, 10.5, 30.0], "elements": "O Si O Si O O O O O O Si O Si O O O O Si O Si O O O Si O O Si O O O O Si Si Si O O Si O Si O O O O O O O Si Si Si O Si O Si Si O Si O O O O Si O Si Si O O O O O O Si O O Hf O O Hf Hf Hf Hf O Hf O O Hf O Hf Hf Hf Hf O Hf O O O Hf O O Hf Hf O O O O O O O O O O O Hf Hf O O O O O Hf O Hf Hf O Hf Hf O O O Hf O O O O O O O Hf O O O O O O O O O Ba Ba Cs Ba O O Cs Ba Ba O Ba O O", "tags": "011100111010010010100100011001100000111000110001110100000111101111111011211212222112122221111221122112222122121211212221211211122221121111121211111111111111111", "positions_angstrom": [[3.092, 1.121, 7.689], [7.944, 10.252, 10.652], [5.265, 5.956, 10.03], [4.538, 4.269, 16.519], [2.183, 6.984, 5.898], [3.866, 6.94, 7.938], [1.909, 2.343, 9.576], [9.537, 9.924, 10.633], [0.892, 8.416, 17.226], [9.058, 6.115, 8.607], [0.537, 10.326, 11.216], [5.565, 9.463, 7.531], [1.804, 0.98, 8.654], [10.409, 6.294, 10.774], [3.583, 2.873, 5.875], [0.832, 9.074, 6.536], [7.677, 1.245, 10.042], [8.568, 6.41, 7.097], [1.633, 10.369, 9.877], [7.041, 9.083, 8.092], [3.903, 4.361, 8.172], [1.163, 8.916, 14.703], [1.005, 6.893, 8.21], [4.42, 4.039, 6.658], [9.868, 6.897, 6.207], [7.113, 1.618, 15.119], [5.562, 1.969, 14.781], [9.535, 0.22, 5.528], [8.294, 2.97, 8.158], [0.653, 4.491, 9.02], [0.534, 1.101, 12.154], [8.001, 0.454, 6.061], [0.483, 0.132, 6.263], [3.167, 1.306, 6.084], [6.786, 10.088, 5.323], [8.024, 4.979, 6.474], [0.384, 5.479, 12.178], [4.441, 5.198, 12.48], [5.428, 4.815, 13.734], [7.524, 7.674, 7.339], [7.779, 2.079, 5.882], [0.487, 0.898, 7.71], [7.201, 9.073, 9.698], [6.829, 5.584, 13.688], [7.997, 10.326, 7.59], [5.934, 3.531, 6.864], [3.774, 6.914, 6.294], [8.303, 2.731, 9.749], [0.806, 3.347, 10.173], [1.08, 9.011, 12.055], [7.532, 3.424, 6.806], [3.113, 4.624, 17.176], [3.947, 5.738, 9.045], [5.308, 9.598, 5.934], [4.627, 8.132, 5.582], [0.841, 7.464, 6.686], [4.285, 0.281, 5.516], [7.644, 3.802, 10.713], [4.804, 0.666, 14.214], [7.191, 10.205, 12.052], [0.486, 9.56, 16.13], [4.343, 5.45, 5.83], [0.093, 5.98, 9.182], [4.231, 6.338, 11.356], [9.868, 2.604, 10.235], [9.635, 4.921, 13.01], [1.166, 4.133, 11.577], [2.939, 5.978, 10.328], [1.107, 0.475, 16.75], [1.712, 0.873, 5.452], [0.535, 8.159, 13.359], [5.638, 3.176, 13.618], [3.754, 3.052, 22.67], [7.405, 8.131, 18.454], [4.867, 8.799, 20.626], [8.955, 8.299, 24.625], [3.209, 10.11, 20.516], [10.252, 3.048, 24.253], [2.34, 8.3, 23.152], [5.004, 3.048, 24.254], [6.475, 10.048, 22.862], [9.611, 9.88, 20.517], [5.156, 4.616, 20.362], [9.004, 6.547, 22.667], [1.309, 7.924, 19.126], [8.954, 1.301, 24.624], [10.251, 6.547, 24.252], [10.253, 10.047, 24.254], [7.589, 1.298, 23.149], [1.82, 4.535, 18.781], [2.521, 8.166, 21.002], [3.952, 2.967, 20.633], [0.469, 6.118, 18.896], [9.004, 10.047, 22.667], [3.706, 8.301, 24.628], [6.73, 4.958, 19.165], [0.694, 3.12, 17.951], [3.705, 4.805, 24.629], [2.339, 4.801, 23.153], [4.189, 6.754, 20.458], [5.847, 4.61, 17.401], [0.896, 4.798, 24.675], [3.705, 1.301, 24.627], [8.955, 4.8, 24.626], [1.226, 6.55, 22.864], [3.004, 6.8, 18.895], [9.005, 3.048, 22.666], [6.148, 8.297, 24.673], [10.114, 1.364, 19.743], [6.477, 3.048, 22.864], [10.458, 4.279, 20.503], [5.003, 10.047, 24.254], [1.48, 1.271, 18.601], [10.34, 7.935, 20.647], [6.147, 1.298, 24.676], [8.999, 9.404, 18.73], [1.226, 3.048, 22.866], [1.226, 10.05, 22.865], [7.59, 4.798, 23.149], [7.845, 1.097, 21.018], [2.338, 1.3, 23.153], [9.556, 6.067, 20.499], [1.088, 9.941, 19.779], [7.589, 8.299, 23.15], [6.313, 10.202, 20.491], [7.883, 3.267, 18.942], [4.938, 1.161, 20.648], [3.754, 10.049, 22.669], [5.002, 6.547, 24.253], [6.475, 6.548, 22.862], [3.755, 6.551, 22.669], [7.892, 4.813, 21.043], [9.459, 9.903, 15.802], [0.897, 8.298, 24.677], [2.944, 2.74, 18.98], [2.394, 1.402, 21.094], [9.031, 2.901, 20.504], [8.344, 6.292, 18.893], [2.656, 4.752, 20.827], [0.897, 1.298, 24.677], [5.861, 6.886, 19.251], [6.147, 4.797, 24.675], [7.274, 7.81, 16.569], [6.444, 9.949, 18.563], [4.596, 5.116, 15.103], [4.708, 2.686, 16.015], [8.777, 6.122, 15.439], [8.564, 2.511, 12.871], [1.852, 2.638, 14.734], [8.365, 1.198, 17.397], [3.182, 0.036, 18.627], [4.493, 7.797, 11.88], [4.049, 8.68, 16.521], [7.678, 6.318, 11.307], [7.415, 9.429, 14.485], [9.45, 7.933, 13.509], [4.223, 10.22, 11.934], [1.183, 6.608, 13.073], [7.708, 8.686, 20.942]]}, "structure_after_r2SCAN": {"cell_angstrom": [10.5, 10.5, 30.0], "elements": "O Si O Si O O O O O O Si O Si O O O O Si O Si O O O Si O O Si O O O O Si Si Si O O Si O Si O O O O O O O Si Si Si O Si O Si Si O Si O O O O Si O Si Si O O O O O O Si O O Hf O O Hf Hf Hf Hf O Hf O O Hf O Hf Hf Hf Hf O Hf O O O Hf O O Hf Hf O O O O O O O O O O O Hf Hf O O O O O Hf O Hf Hf O Hf Hf O O O Hf O O O O O O O Hf O O O O O O O O O Ba Ba Cs Ba O O Cs Ba Ba O Ba O O", "tags": "011100111010010010100100011001100000111000110001110100000111101111111011211212222112122221111221122112222122121211212221211211122221121111121211111111111111111", "positions_angstrom": [[3.092, 1.121, 7.689], [8.072, 10.134, 10.58], [5.34, 5.872, 9.929], [4.184, 3.44, 16.12], [2.183, 6.984, 5.898], [3.866, 6.94, 7.938], [1.957, 2.303, 9.568], [9.599, 9.641, 10.288], [0.724, 7.545, 16.748], [9.058, 6.115, 8.607], [0.512, 10.088, 11.027], [5.565, 9.463, 7.531], [1.804, 0.98, 8.654], [10.431, 6.085, 10.741], [3.583, 2.873, 5.875], [0.832, 9.074, 6.536], [7.818, 1.132, 9.997], [8.568, 6.41, 7.097], [1.694, 10.291, 9.786], [7.041, 9.083, 8.092], [3.903, 4.361, 8.172], [1.026, 8.643, 14.399], [1.005, 6.893, 8.21], [4.42, 4.039, 6.658], [9.868, 6.897, 6.207], [6.841, 0.897, 14.879], [5.359, 1.296, 14.36], [9.535, 0.22, 5.528], [8.294, 2.97, 8.158], [0.721, 4.456, 8.9], [0.3, 0.795, 12.007], [8.001, 0.454, 6.061], [0.483, 0.132, 6.263], [3.167, 1.306, 6.084], [6.786, 10.088, 5.323], [8.024, 4.979, 6.474], [0.459, 5.261, 12.13], [4.598, 4.791, 12.281], [5.475, 4.209, 13.544], [7.524, 7.674, 7.339], [7.779, 2.079, 5.882], [0.487, 0.898, 7.71], [7.108, 9.062, 9.692], [6.935, 4.848, 13.614], [7.997, 10.326, 7.59], [5.934, 3.531, 6.864], [3.774, 6.914, 6.294], [8.341, 2.652, 9.735], [0.85, 3.33, 10.084], [1.132, 8.76, 11.778], [7.532, 3.424, 6.806], [2.698, 3.802, 16.622], [3.947, 5.738, 9.045], [5.308, 9.598, 5.934], [4.627, 8.132, 5.582], [0.841, 7.464, 6.686], [4.285, 0.281, 5.516], [7.601, 3.646, 10.707], [4.661, 0.054, 13.614], [7.469, 10.105, 12.034], [0.202, 8.812, 15.851], [4.343, 5.45, 5.83], [0.101, 5.92, 9.14], [4.425, 6.09, 11.357], [9.913, 2.624, 10.171], [9.762, 4.643, 12.976], [1.317, 4.018, 11.477], [3.039, 5.992, 10.386], [0.55, -0.267, 16.558], [1.712, 0.873, 5.452], [0.496, 7.895, 13.033], [5.594, 2.577, 13.299], [3.502, 2.15, 22.203], [7.06, 7.26, 18.05], [4.63, 7.902, 20.147], [8.703, 7.397, 24.158], [2.985, 9.21, 20.031], [10.0, 2.146, 23.786], [2.088, 7.398, 22.685], [4.752, 2.146, 23.787], [6.223, 9.146, 22.395], [9.364, 8.957, 20.086], [4.934, 3.752, 20.027], [8.752, 5.645, 22.2], [1.064, 7.042, 18.701], [8.702, 0.399, 24.157], [9.999, 5.645, 23.785], [10.001, 9.145, 23.786], [7.337, 0.396, 22.682], [1.555, 3.706, 18.376], [2.289, 7.258, 20.526], [3.738, 2.098, 20.172], [0.16, 5.277, 18.379], [8.752, 9.145, 22.2], [3.454, 7.399, 24.161], [6.467, 4.063, 18.758], [0.394, 2.27, 17.671], [3.453, 3.903, 24.162], [2.087, 3.899, 22.686], [3.924, 5.842, 20.023], [5.374, 3.578, 17.185], [0.644, 3.896, 24.208], [3.453, 0.399, 24.16], [8.703, 3.898, 24.158], [0.974, 5.648, 22.397], [2.718, 5.85, 18.457], [8.753, 2.146, 22.199], [5.896, 7.395, 24.206], [9.86, 0.46, 19.406], [6.225, 2.146, 22.397], [10.21, 3.459, 20.086], [4.751, 9.145, 23.787], [1.225, 0.466, 18.34], [10.125, 7.028, 20.242], [5.895, 0.396, 24.208], [8.779, 8.418, 18.313], [0.974, 2.146, 22.398], [0.974, 9.148, 22.398], [7.338, 3.896, 22.682], [7.575, 0.226, 20.564], [2.086, 0.398, 22.686], [9.273, 5.211, 20.032], [0.84, 9.036, 19.37], [7.337, 7.397, 22.683], [6.06, 9.337, 20.079], [7.645, 2.385, 18.509], [4.668, 0.272, 20.194], [3.502, 9.148, 22.202], [4.75, 5.646, 23.786], [6.223, 5.646, 22.395], [3.503, 5.649, 22.202], [7.643, 3.934, 20.586], [9.139, 8.768, 15.525], [0.645, 7.397, 24.21], [2.746, 1.942, 18.507], [2.128, 0.526, 20.576], [8.802, 2.042, 20.065], [8.052, 5.421, 18.419], [2.409, 3.873, 20.381], [0.645, 0.396, 24.21], [5.564, 5.972, 18.793], [5.895, 3.895, 24.208], [6.945, 7.001, 16.169], [6.236, 9.13, 18.158], [4.527, 4.444, 14.849], [4.321, 1.918, 15.482], [9.083, 5.88, 15.398], [8.368, 2.273, 12.876], [1.588, 1.632, 14.454], [8.151, 0.276, 17.059], [2.891, -0.849, 18.155], [4.857, 7.447, 12.058], [3.719, 7.34, 15.897], [7.76, 6.072, 11.41], [7.02, 8.757, 14.117], [9.426, 7.59, 13.001], [4.29, 9.797, 11.35], [1.285, 6.41, 12.947], [7.449, 7.776, 20.492]]}, "run_times": ["melt and quench of 2 cells with the learned potential PET-MAD, 64 runs (159 atoms): 1,975 to 6,452 s each on 4 vCPUs (AMD EPYC, Intel Xeon).", "r²SCAN relaxation, 127 runs (159 atoms): 155 to 1,009 s each on 16 vCPUs (AMD EPYC, Intel Xeon).", "HSE06 single point, 4 runs (159 atoms): 439 to 896 s each on 16 vCPUs (AMD EPYC, Intel Xeon).", "r²SCAN relaxation (159 atoms): 468 s on 16 vCPUs (AMD EPYC)."]}